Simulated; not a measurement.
{"material": "amorphous Sn₀.₆Zr₀.₄O₂ on 4H-SiC", "family": "amorphous insulators on GaN and silicon carbide", "design": {"channel": "4H-SiC", "host": "Sn", "guest": "Zr", "share": 0.4, "nitrogen": 0}, "what": "band alignment of amorphous Sn₀.₆Zr₀.₄O₂ on 4H-SiC(0001)", "method": "The line-up is the mean of 10 stacks in r²SCAN, and the insulator's edges are the median of 6 vibrating cells in dielectric-dependent PBE0. All were quenched with the learned potential PET-MAD. The channel's edges are HSE06's, with spin–orbit coupling. The code is our DFT code, but for the channel's lattice and spin–orbit shift and the permittivity, which are VASP's. The interfaces are abrupt, with no interlayer. A stack has a gap if r²SCAN gives it over 0.3 eV at its one k-point. The others are averaged in, and the barriers are unsound if they are the majority. The optical permittivity is from r²SCAN in VASP.", "check_against_measurements": {"summary": "Barriers for holes were compared with 18 photoemission values from three groups, mostly of simple oxides on GaN. A change of insulator within one group's values was 0.63 eV off, against 1.03 eV for predicting no change, but among the metal oxides alone it was hardly better than predicting no change. Barriers for electrons failed the same check (1.6 eV off, no better than no change), and oxynitrides, the interface's own dipole and the other properties are unchecked.", "properties": {"barrier for holes": {"bar": "missed, with an error in a change of 0.63 eV, where 0.5 was allowed and predicting no change gives 1.03", "least_change_taken_as_resolved": "0.65 eV"}}, "failed": {"barrier for electrons": "an error in a change of 1.63 eV, against a bar of 0.50 and 1.60 for predicting no change"}}, "known_limit": "Against 12 measured cases on GaN and SiC, ten of this method's conduction edges were within about 0.8 eV, as often high as low. MgO's was about 3 eV too low, and that of an oxide of Al and Ti 1.5 eV too high. So a change in the barrier for electrons between insulators was no better than predicting none.", "caveats": ["By our own rule, a cell is partly crystallised if its cations' strongest Bragg peak is over half a perfect crystal's. Glassy ones have 0.15 to 0.4 of it, and some lie between.", "The hybrid's gaps of these glasses can miss those of real films by about 2 eV either way. Silica's is 9.9 eV against a measured 8.9 (Afanas'ev and Stesmans, 2000), and MgO's barriers on GaN are 2.3 eV for holes and 0.1 for electrons, against a measured 1.2 and 2.8 (Supardan and colleagues, 2019)."], "percent_of_stacks_with_a_gap": 80.0, "channel_gap_ev": 3.137, "values": {"electron_barrier_ev": -0.854, "hole_barrier_ev": 1.989, "insulator_gap_ev": 4.272, "density_g_cm3": 5.544, "optical_permittivity": 3.98}, "standard_errors_of_sampling": {"electron_barrier_ev": 0.12, "hole_barrier_ev": 0.113, "insulator_gap_ev": 0.077, "density_g_cm3": 0.083, "optical_permittivity": 0.056}, "partly_crystallised_but_counted_with_the_rest": {"stacks": "0 of 10", "cells_of_the_glass": "0 of 6"}, "definitions": "The barrier for holes is the channel's valence edge less the insulator's, and that for electrons is the insulator's conduction edge less the channel's. By our own rule, the glass's valence edge passes over one filled level for every 20 anions, which in oxides usually puts it 0.2 to 0.7 eV under the highest, and with nitrogen can put it further. Its conduction edge passes over up to as many empty levels that are spread over fewer than ten atoms.", "run_times": ["r²SCAN and HSE06 on the channel's crystal in our DFT code (8 atoms): 8 s on 16 vCPUs (Intel Xeon).", "melt, quench and vibrations of the glass with PET-MAD, 6 runs (105 atoms): 2,007 to 2,516 s each on 4 vCPUs (AMD EPYC).", "r²SCAN relaxation of the glass in our DFT code, 6 runs (105 atoms): 172 to 466 s each on 16 vCPUs (AMD EPYC, Intel Xeon).", "levels of the glass in our DFT code, once with HSE06 and twice with dielectric-dependent PBE0, 6 runs (105 atoms): 337 to 797 s each on 16 vCPUs (AMD EPYC, Intel Xeon).", "melt and quench of the insulator on the channel with PET-MAD, 10 runs (279 atoms): 1,041 to 1,678 s each on 16 vCPUs (AMD EPYC).", "r²SCAN relaxation of the stack in our DFT code, 10 runs (375 atoms): 223 to 740 s each on 16 vCPUs (Intel Xeon)."]}